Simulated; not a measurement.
{"formula": "Cs2CaCuBr5", "space_group": "Cmc2_1", "property": "orbital make-up of the electronic states", "method": {"name": "r²SCAN+rVV10, with Löwdin's projections of the states", "program": "our DFT code", "known_error": "In our tests on 61 crystals, our DFT code and VASP agreed within 0.05 eV on a centre and 1 point on a share nine times in ten, but another choice of orbitals often changes a share by 10 to 60% of itself, and typically moves a centre by 0.1 eV, or by 0.3 for an early metal's d and 0.7 for a metal's p."}, "notes": ["Our DFT code projects the states on free atoms' orbitals, made orthogonal by Löwdin's method, and our own script averages over energy, so counts and shares are approximate.", "A shell's centre is the mean energy of the middle 80% of its filled states, over all its element's atoms, and its marks are the means around their 10% and 90% points. Its count includes its share of the bonds, so a formally empty shell has one too.", "Energies are from the valence-band top, and states are counted down to −12 eV, or −17 for Cs 5p and Br 4p. A shell may have gaps between its marks, so its centre is a mean and needn't be a level. Weight in a distant band can pull a mark far out, and the centre too.", "The shares of the highest filled and the lowest empty state are means over any states that are degenerate with them. Those within 0.3 eV can differ, since a flatter band nearby can outweigh that state.", "The empty d shell of Ca is projected on for the shares, and not for the counts.", "The empty d shell of Cs isn't projected on, so the other atoms' shares take in part of that weight.", "The d shell of Ca is wide enough to take in part of the neighbours' states, so its weight in the filled states can be too high.", "These states are calculated without spin–orbit coupling, which would split Br 4p and Cs 5p.", "The remaining notes are on the crystal's structure and ground state.", "r²SCAN binds monovalent Cu in halides too weakly against divalent Cu and the metal, by 0.3 to 0.5 eV for each Cu atom in our tests against measurement. So it makes the real CuCl, CuBr and CuI unstable, and halides with less Cu too stable.", "r²SCAN+rVV10 puts Cu's and Ag's filled d levels too high, so such a compound's gap is typically 1 to 2 eV too narrow, and can close."], "caution": "Some of these results are doubtful; see the notes after them.", "values": {"filled_shells": {"Cs 5p": {"electrons_per_atom": 6.0, "centre_eV": -8.28, "lower_mark_eV": -8.5, "upper_mark_eV": -8.0}, "Cu 3d": {"electrons_per_atom": 9.9, "centre_eV": -0.68, "lower_mark_eV": -2.6, "upper_mark_eV": -0.2}, "Br 4p": {"electrons_per_atom": 5.7, "centre_eV": -3.15, "lower_mark_eV": -4.3, "upper_mark_eV": -2.0}}, "shares_within_0.3_eV_of_the_valence_band_top_percent": {"Cu 3d": 76, "Br 4p": 22, "the rest": 2}, "shares_within_0.3_eV_of_the_conduction_band_bottom_percent": {"Br 4p": 8, "the rest": 91}, "shares_of_the_highest_filled_state_percent": {"Cu 3d": 71, "Br 4p": 27, "the rest": 2}, "shares_of_the_lowest_empty_state_percent": {"Br 4p": 5, "the rest": 94}}, "structure": {"cell": {"a": 4.329, "b": 19.605, "c": 14.725}, "sites": [["Cs", "4a", 0, 0.1252, 0], ["Cs", "4a", 0, 0.1274, 0.3544], ["Ca", "4a", 0, 0.1826, 0.6704], ["Cu", "4a", 0, 0.4466, 0.2735], ["Br", "4a", 0, 0.0355, 0.6903], ["Br", "4a", 0, 0.3135, 0.0393], ["Br", "4a", 0, 0.3172, 0.307], ["Br", "4a", 0, 0.3267, 0.6769], ["Br", "4a", 0, 0.4993, 0.42]], "relaxed_in": "r²SCAN+rVV10", "starting_structure": "a calculated one from the Alexandria database"}, "ground_state": {"method": "r²SCAN+rVV10", "program": "our DFT code", "energy_above_hull_meV_per_atom": 36, "magnetic_order": "none"}, "notes_on_the_results": {"notes": ["The highest energy at which Cs 5p holds most of the states is −8.01 eV, and the next band begins 2.90 eV above that.", "The rest of the states lies in shells that aren't named, such as most elements' outer s, or in no orbital, as between the atoms. At the conduction-band bottom it is so large that the named shells are a poor description. Most metals' empty p shells aren't projected on, so their neighbours' counts and shares take in part of that weight.", "The remaining notes are on the crystal's structure and ground state.", "The crystal's relaxation moved far from the starting structure."]}, "run_times": {"this_property": ["Our DFT code, r²SCAN+rVV10 single point with density of states, 2 runs (18 atoms, 108 k-points, 676-point k-mesh for the density of states): 3.8 to 5.3 min each on 16 vCPUs (Intel Xeon).", "Of these, the runs added for the analysis of the shells (methods run: r²SCAN+rVV10) used 85 vCPU-minutes.", "Of these, the runs added for the analysis of the band edges (methods run: r²SCAN+rVV10) used 61 vCPU-minutes.", "A calculation may also rest on runs that weren't added for it."]}}